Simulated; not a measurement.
{"formula": "Co3Ni2Pd", "space_group": "C2/m", "property": "magnetic ground state among collinear orders", "method": {"name": "r²SCAN", "program": "dft", "known_error": "On metals of V to Ni other than oxides and halides in our tests, it told rightly whether a magnet has a net moment or is an antiferromagnet in 82 of 96, made strong magnets' net moments 14% too large on average, and gave moments to 13 of 22 that have no magnetic order. Its competing phases and elements may have used any of our builds. Put on one zero, their energies agreed within 0.13 meV per atom in nine of ten, but about one magnetic run in fifty ended in another state."}, "notes": ["The moments are spins alone, and a site's is that within a sphere whose radius is about 0.4 of its atom's shortest bond.", "A label such as Co1 counts that element's sites, in the structure's order.", "Moments that are too large can reverse the polarisation's sign, as they do in iron.", "r²SCAN puts the magnetic metals Cr, Fe and Co too low in energy beside many of their compounds, so one that has been made can seem unstable, most of all where that element is among its competing phases.", "In our tests r²SCAN made most magnetic metals' net moments too large, a few by over half. A weak moment can be several times too large, and even a large one may not be real."], "caution": "Some of these results are doubtful; see the notes after them.", "structure": {"cell": {"a": 7.97, "b": 3.627, "c": 10.061, "beta": 108.96}, "sites": [["Co", "4i", 0.1618, 0, 0.044], ["Co", "4i", 0.1644, 0, 0.5378], ["Co", "4i", 0.1796, 0, 0.304], ["Ni", "4i", 0.4913, 0, 0.6176], ["Ni", "4i", 0.4958, 0, 0.878], ["Pd", "4i", 0.1581, 0, 0.7898]], "relaxed_in": "r²SCAN", "starting_structure": "a calculated one from the Alexandria database"}, "values": {"magnetic_order": "ferromagnetic", "kind_of_order_is_decided_in_this_method": true, "net_moment_μB_per_formula_unit": 7.41, "magnetisation_T": 1.25, "site_moments_μB": {"Co1": 2.05, "Co2": 2.02, "Co3": 2.05, "Ni1": 0.75, "Ni2": 0.83, "Pd": 0.28}, "spin_polarisation_at_fermi_level_percent": -67, "list_of_orders": [{"order": "parallel spins", "energy_meV_per_magnetic_atom": 0}, {"order": "spins opposed in none of the Co2–Co3 pairs at 2.39 Å, none of the Ni1–Ni1 pairs at 2.41 Å, all of the Ni2–Ni2 pairs at 2.43 Å and none of the Co1–Co3 pairs at 2.57 Å", "energy_meV_per_magnetic_atom": 65}, {"order": "spins opposed in none of the Co2–Co3 pairs at 2.39 Å, none of the Ni1–Ni1 pairs at 2.41 Å, none of the Ni2–Ni2 pairs at 2.43 Å and all of the Co1–Co3 pairs at 2.57 Å", "energy_meV_per_magnetic_atom": 81}, {"order": "spins opposed in all of the Co2–Co3 pairs at 2.39 Å, all of the Ni1–Ni1 pairs at 2.41 Å, none of the Ni2–Ni2 pairs at 2.43 Å and none of the Co1–Co3 pairs at 2.57 Å", "energy_meV_per_magnetic_atom": 106}]}, "ground_state": {"method": "r²SCAN", "program": "dft", "energy_above_hull_meV_per_atom": 63}, "notes_on_the_results": {"notes": ["By their coarse meshes of k-points, the list's energies can be several meV off.", "The polarisation is averaged over about 0.1 eV, and is negative since it favours the minority spin.", "This is the lowest state found from 47 collinear starts. The list's distances and energies, per Co or Ni atom, are from rougher runs with fewer k-points, on the structure relaxed from parallel spins. With the two compared states relaxed and with the full k-points, the best other state lies 60 meV per Co or Ni atom higher. The list leaves out further states, from +104 up."]}}